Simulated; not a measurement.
{"formula": "Ba7AsS5", "space_group": "Cmcm", "property": "Bader charges", "method": {"name": "r²SCAN+rVV10, with Bader's analysis of the density", "program": "our DFT code", "known_error": "In our tests on over 100 crystals, our DFT code's and VASP's mean charges of an element differed by 0.01 e in the median, and by about 0.3 e at most, in perchlorates, where our DFT code's match a calculation with all the electrons."}, "notes": ["Sites are numbered by element in the order of the structure's list, and are given only where an element's atoms differ by 0.05 e or more.", "A Bader charge is not an oxidation state: in a salt it's usually smaller, and in an alloy it also counts how the atoms share the space.", "Our own script averages the atoms' charges, and gives any maximum of the density on a bond between two like atoms of a non-metal or metalloid to those atoms.", "Electrons between the atoms, as in an electride, count as an atom's unless the density has a maximum there.", "The remaining notes are on the crystal's structure and ground state.", "r²SCAN+rVV10 can give a metal moments that are too large, or that the real one lacks, and can choose the wrong order."], "caution": "The crystal's structure or ground state is in some doubt; see the notes after the results.", "values": {"mean_charges_e": {"Ba": 1.35, "As": -1.92, "S": -1.48}, "charges_of_unlike_sites_e": {"Ba1": 1.17, "Ba2": 1.43, "Ba3": 1.27, "Ba4": 1.44}, "mean_basin_volumes_Å3": {"Ba": 30.1, "As": 50.1, "S": 37.1}, "electrons_outside_the_atoms_per_formula_unit": 0.13}, "structure": {"cell": {"a": 4.548, "b": 14.842, "c": 26.621}, "sites": [["Ba", "4c", 0, 0.456, 0.25], ["Ba", "8f", 0, 0.089, 0.6086], ["Ba", "8f", 0, 0.1839, 0.1786], ["Ba", "8f", 0, 0.3635, 0.5356], ["As", "4c", 0, 0.7943, 0.25], ["S", "4a", 0, 0, 0], ["S", "8f", 0, 0.2737, 0.0731], ["S", "8f", 0, 0.4555, 0.6423]], "relaxed_in": "r²SCAN+rVV10", "starting_structure": "a calculated one from the Alexandria database"}, "ground_state": {"method": "r²SCAN+rVV10", "program": "our DFT code", "energy_above_hull_meV_per_atom": 31, "magnetic_order": "ferromagnetic", "kind_of_order_is_decided_in_this_method": false}, "notes_on_the_results": {"notes": ["The density has maxima away from the nuclei, whose 0.13 electrons per formula unit belong to no atom.", "The remaining notes are on the crystal's structure and ground state.", "The magnetic order is undecided, since a rougher run with opposed spins, which are slight within the atomic spheres, ended near or below parallel spins and wasn't followed up.", "The ground state's Fermi level lies about 0.3 eV above a gap of about 0.8 eV, with 2 electrons between them for every 26 atoms."]}, "run_times": {"this_property": ["Our DFT code, r²SCAN+rVV10 single point with Bader charges (26 atoms, 96 k-points, spin-polarised): 2.4 min on 16 vCPUs (Intel Xeon)."]}}